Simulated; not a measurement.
{"formula": "Mn3Cr2Sn(PO4)6", "space_group": "P1", "property": "Mössbauer parameters", "of": {"nucleus": "119Sn"}, "method": {"name": "r²SCAN", "program": "dft", "known_error": "In our tests its isomer shifts missed 27 measured ones by 0.12 mm/s on average, and its splittings were typically a quarter off, and too large for tin(II)."}, "notes": ["The parameters are for atoms at rest. Velocities are for the γ ray of 23.87 keV. They are calculated without the U, on the structure and in the magnetic order that r²SCAN+U gave. The splitting has the sign of eQVzz, for the excited level's tabulated quadrupole moment Q of −132 mb (Stone, IAEA, INDC(NDS)-0833, 2021).", "The hyperfine field rests on the calculated magnetic order, leaves out its orbital and dipolar parts, and isn't given as a value. At Sb in Pd₂MnSb it was 15% too large (Phys. Rev. C 13, OSTI 7362589).", "The isomer shift is against CaSnO₃ or SnO₂, from the density at the nucleus by a straight line that is fitted to the measured shifts of 27 sites. How well it ranks similar crystals hasn't been tested.", "Spin–orbit coupling is left out, which can move the gradients at and beside Sn. In our tests it moved some heavy elements' by next to nothing, and Bi's in Bi₂Se₃ by over half.", "The gradients are those of the magnetic state, whose order, uneven filling of the orbitals or slight distortion can give a site a gradient or an asymmetry that the structure's symmetry forbids.", "The remaining notes are on the crystal's structure and ground state.", "In our tests on oxides, the gap in r²SCAN with a U missed measured ones by 0.5 eV on average, and was about as often too wide as too narrow.", "r²SCAN+U can choose the wrong magnetic order, or give one to a crystal that really has none.", "With a U, an order of the d orbitals can distort a crystal far more than it really does."], "caution": "The crystal's structure or ground state is in some doubt; see the notes after the results.", "values": {"sites": {"Sn": {"isomer_shift_mm_per_s": -0.15, "quadrupole_splitting_mm_per_s": -0.31, "Vzz_1e21_V_per_m2": 3.65, "asymmetry": 0.28, "Vzz_axis": "at 86° to its shortest bond (to O)", "contact_hyperfine_field_T": null}}}, "structure": {"cell": {"a": 8.224, "b": 8.376, "c": 8.462, "alpha": 61.5, "beta": 62.61, "gamma": 62.3}, "sites": [["Mn", "1a", 0, 0, 0], ["Mn", "1a", 0.1944, 0.2105, 0.2074], ["Mn", "1a", 0.4851, 0.501, 0.4965], ["Cr", "1a", 0.3408, 0.3563, 0.353], ["Cr", "1a", 0.8428, 0.8612, 0.859], ["Sn", "1a", 0.6904, 0.7136, 0.7099], ["P", "1a", 0.0911, 0.8035, 0.4041], ["P", "1a", 0.2862, 0.598, 0.9097], ["P", "1a", 0.3925, 0.1097, 0.7918], ["P", "1a", 0.5844, 0.9063, 0.3002], ["P", "1a", 0.7923, 0.4026, 0.1012], ["P", "1a", 0.889, 0.3078, 0.6008], ["O", "1a", 0.0129, 0.8264, 0.2644], ["O", "1a", 0.0857, 0.752, 0.9198], ["O", "1a", 0.0942, 0.2962, 0.4587], ["O", "1a", 0.1575, 0.9667, 0.3548], ["O", "1a", 0.2509, 0.6007, 0.4242], ["O", "1a", 0.2554, 0.0313, 0.8046], ["O", "1a", 0.2694, 0.4433, 0.1137], ["O", "1a", 0.3423, 0.1729, 0.9506], ["O", "1a", 0.3442, 0.5244, 0.7566], ["O", "1a", 0.4193, 0.2664, 0.5883], ["O", "1a", 0.4264, 0.1095, 0.2859], ["O", "1a", 0.4401, 0.6694, 0.8866], ["O", "1a", 0.5082, 0.7484, 0.3577], ["O", "1a", 0.587, 0.4208, 0.2452], ["O", "1a", 0.6024, 0.9544, 0.7814], ["O", "1a", 0.6526, 0.8772, 0.4558], ["O", "1a", 0.7337, 0.9193, 0.1032], ["O", "1a", 0.7369, 0.3631, 0.5152], ["O", "1a", 0.7802, 0.6124, 0.9483], ["O", "1a", 0.8379, 0.2598, 0.0183], ["O", "1a", 0.8429, 0.4625, 0.6764], ["O", "1a", 0.8951, 0.1076, 0.7524], ["O", "1a", 0.9409, 0.7882, 0.6094], ["O", "1a", 0.9481, 0.3614, 0.1777]], "relaxed_in": "r²SCAN+U (U = 1.7 eV on Mn and 1 eV on Cr)", "starting_structure": "a calculated one from the Alexandria database"}, "ground_state": {"method": "r²SCAN+U", "program": "dft", "energy_above_hull_meV_per_atom": 95, "magnetic_order": "antiferromagnetic"}, "notes_on_the_results": {"notes": ["At Sn the calculation gives a contact hyperfine field of size 5.7 T.", "By Löwdin's projections, Sn's valence shell holds 0.76 s and 1.39 p electrons, of which the p orbital along the axis of Vzz holds 0.46 electrons, and the two across it 0.46 each on average. These counts move charge from anions to cations, so they compare only between sites with like neighbours, and to about 0.03 electron. In our tests an imbalance of under 0.2 electron followed the gradient poorly. In a few test crystals an s electron was worth about +3.6 mm/s of shift, and a p electron −0.4.", "The remaining notes are on the crystal's structure and ground state.", "The crystal's relaxation began in space group R3 with 36 atoms in the primitive cell, and didn't keep that symmetry.", "The electrons with a U may settle in several states, and this is the lowest that a search found in this cell."]}, "run_times": {"this_property": ["r²SCAN single point, 3 runs (72 atoms, spin-polarised): from 2.7 min (12 k-points) to 29 min (96 k-points) on 16 vCPUs (AMD EPYC), summing to 58 min.", "r²SCAN single point with electric field gradients, 2 runs (72 atoms, spin-polarised): 16 min (64 k-points) and 46 min (120 k-points) on 16 vCPUs (AMD EPYC).", "Together these used 32 vCPU-hours."]}}